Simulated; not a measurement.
{"formula": "BaZn2V2O8", "space_group": "P-3", "property": "surface energy and band edges", "of": {"face": "(1 0 -1 1)", "termination": "O, with Zn at 0.09 Å beneath it as cut"}, "method": {"name": "r²SCAN on a slab, with HSE06 for the band edges that are marked so", "program": "dft", "known_error": "In our tests on ten faces, ionisation energies were on average 0.4 eV off in HSE06 and 0.8 in r²SCAN, and up to 1.1 and 1.7 too low (MgO), and seven faces' affinities 0.3 and 0.4 eV off on average, and up to 0.9 and 1.2; the surface energy is untested."}, "notes": ["The band edges are the crystal's own, and leave out the face's states in the gap.", "The cut breaks 3.8 Ba–O (2.73 Å) and 3.8 Zn–O (1.94 Å) bonds per nm², for the two new faces together.", "The slab is bare and stoichiometric. A learned potential (PET-OMat) chose its cut and starting positions, from which r²SCAN relaxed it, with its middle held. A reconstruction may have been missed.", "The remaining notes are on the crystal's structure and ground state.", "In our tests on thirteen oxides of pentavalent V, the gap in r²SCAN was from 13% narrower than the measured one to 30% wider, and more often wider."], "structure": {"cell": {"a": 5.553, "c": 8.146}, "sites": [["Ba", "1a", 0, 0, 0], ["Zn", "2d", "1/3", "2/3", 0.2915], ["V", "2d", "1/3", "2/3", 0.7284], ["O", "2d", "1/3", "2/3", 0.524], ["O", "6g", 0.0187, 0.4066, 0.8026]], "relaxed_in": "r²SCAN", "starting_structure": "a calculated one, made by putting other elements into a structure from the Materials Project or the Crystallography Open Database and relaxing it with the learned potential PET-OMat", "slab": {"atoms": 65, "thickness_A": 20.7, "surface_cell": {"a": 5.55, "b": 9.86, "gamma": 73.6}}}, "values": {"surface_energy_J_per_m2": 0.42, "ionisation_energy_eV": 7.05, "electron_affinity_eV": 3.02, "ionisation_energy_hse06_eV": 7.84, "electron_affinity_hse06_eV": 2.52, "gap_at_face_eV": 3.81, "filled_surface_states_above_valence_top_eV": 0.22, "tensile_surface_stress_averaged_over_directions_N_per_m": 0.3, "outer_atoms_move_out_from_slab_middle_A": {"O": -0.19}}, "ground_state": {"method": "r²SCAN", "program": "dft", "energy_above_hull_meV_per_atom": 1, "magnetic_order": "none"}, "run_times": {"this_property": ["The learned potential PET-OMat, first guess at the structure, which DFT may not use (13 atoms): 8 s on 4 vCPUs (AMD EPYC).", "The learned potential PET-OMat, screening and relaxations of candidate slabs, 3 runs (at most 128 atoms): from 98 s (1 face) to 12 min (13 faces) on 16 vCPUs (AMD EPYC), summing to 20 min.", "r²SCAN relaxation in a fixed cell, 8 runs (cell with vacuum): from 13 s (39 atoms, 6 k-points, 6 steps) to 2.4 min (130 atoms, 4 k-points, 8 steps) on 16 vCPUs, summing to 5.5 min.", "r²SCAN single point, 12 runs: from 5 s (39 atoms, 16 k-points, cell with vacuum) to 2.7 min (130 atoms, 6 k-points, cell with vacuum) on 16 vCPUs, summing to 7.4 min.", "r²SCAN single point, 4 runs: from 15 s (13 atoms, 48 k-points) to 26 s (13 atoms, 72 k-points) on 4 vCPUs (Intel Xeon), summing to 84 s.", "r²SCAN single point with band energies, 4 runs (cell with vacuum): from 35 s (39 atoms, 16 k-points, bands at 14 k-points) to 5.1 min (130 atoms, 6 k-points, bands at 17 k-points) on 16 vCPUs (Intel Xeon), summing to 8.8 min.", "r²SCAN single point with band energies, 2 runs (13 atoms, bands at 1 k-point): 6 s (24 k-points) and 6 s (36 k-points) on 4 vCPUs (Intel Xeon).", "HSE06 single point with band energies (13 atoms, 24 k-points, bands at 1 k-point): 12 s on 16 vCPUs (AMD EPYC).", "HSE06 single point, 4 runs (cell with vacuum): from 36 s (26 atoms, 9 k-points) to 4.0 min (78 atoms, 4 k-points) on 16 vCPUs, summing to 8.6 min.", "Together these used 14 vCPU-hours.", "These runs were for 4 cuts of its faces together."]}}